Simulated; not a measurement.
{"formula": "Tb3SbO7", "space_group": "Cmcm", "property": "lattice thermal conductivity", "of": {"temperature_K": 300}, "method": {"name": "the phonons' Boltzmann equation with three-phonon, four-phonon and isotope scattering, and wave-like tunnelling between branches, on forces from r²SCAN", "program": "Our DFT code, phono3py 4.13 and FourPhonon 1.3, with our own scripts for the force constants", "known_error": "In our tests near 300 K, some in PBEsol, crystals that were too anharmonic for this method or had imaginary modes came out at 0.3 to 4 times the measured value."}, "notes": ["The crystal is taken as perfectly ordered, and any mixing of its elements on one kind of site, as in a solid solution, would usually lower the conductivity, and greatly if their masses differ widely.", "An element's sites are numbered in the order in which the structure lists them.", "Wavevectors q are in the reciprocal axes of the conventional cell. After ≡ comes the shortest equivalent one.", "Our tests of these vibrations against measurement had no crystal with a partly filled 4f shell in the core.", "The values leave out spin–orbit coupling.", "The remaining notes are on the crystal's structure and ground state.", "Tb is calculated as trivalent, with its 4f electrons held in the core, so their moment and levels are left out. Its PAW file is pslibrary's, regenerated with an added f projector that was set by agreement with VASP.", "Tb's filled 4f level can really lie above the anions' bands, and narrow the gap greatly.", "The gap in r²SCAN is usually too narrow, unless a real 4f level lies inside it.", "The ground state's values with spin–orbit coupling are our DFT code's without it, plus the changes that VASP finds in r²SCAN, since our DFT code can't add it with our PAW files that hold 4f electrons in the core."], "caution": "Some of these results are doubtful; see the notes after them.", "values": {"conductivity_W_per_m_K": null}, "structure": {"cell": {"a": 7.447, "b": 10.536, "c": 7.49}, "sites": [["Tb", "4a", 0, 0, 0], ["Tb", "8g", 0.2338, 0.2663, 0.25], ["Sb", "4b", 0, 0.5, 0], ["O", "4c", 0, 0.1365, 0.25], ["O", "4c", 0, 0.4324, 0.25], ["O", "4c", 0, 0.8701, 0.25], ["O", "16h", 0.1955, 0.3759, 0.5299]], "relaxed_in": "r²SCAN", "starting_structure": "a calculated one from the Materials Project"}, "ground_state": {"method": "r²SCAN", "program": "our DFT code", "energy_above_hull_meV_per_atom": 0, "magnetic_order_without_4f_moments": "none"}, "notes_on_the_results": {"notes": ["The conductivity isn't settled, since at 300 K the calculated widths of its phonons are on average 10.0% of their frequencies, and we trust this perturbation theory only up to 8%. Without four-phonon scattering, whose calculated rates are unsure once they are so high, the mean width would be 6.5%. The fitted force constants give no imaginary phonon.", "The solution itself came to 1.61 W/(m K), as a mean over directions. That and the figures below may be far off, and count as no values. In our tests, crystals that were too anharmonic mostly came out at 0.4 to 0.9 times their measured conductivities, but CuI at 4 times. The force constants were fitted to the forces in 64 randomly displaced supercells, with Born charges found by perturbation theory in our DFT code with r²SCAN.", "By direction, the solution came to 1.22 W/(m K) along a, 1.24 along b and 2.38 along c.", "The heat capacity is 2.44 MJ/(m³ K). In displacements as large as classical thermal motion's, the cubic forces are 14% of the harmonic ones. The strongest bonds set that figure, which says little of a loosely held atom. Over all the modes, most of which carry little heat, the phonons' widths are on average 10.0% of their frequencies, and would be 6.5% without four-phonon scattering. Four-phonon collisions make 23% of the scattering of those that carry the heat.", "Half of the heat is carried by phonons below 80 cm⁻¹, and nine tenths below 433, in a spectrum that reaches 786. Half is carried by free paths of over 2.7 nm, in modes that hold 1.3% of the heat capacity. Half is carried by phonons that are faster than 2.9 km/s, and half by those that live longer than 1.1 ps. These medians follow whichever modes still carry the heat, so more scattering can raise them.", "By frequency, in steps of 100 cm⁻¹ from zero, the shares of the heat are 53, 18, 9, 8, 4, 2 and 5%, with 1% above 700. By branch, counted from the lowest at each wavevector, the first 6 carry 4, 11, 6, 4, 28 and 1%, and the other 60 together 47%.", "These are the 8 modes with the largest shares of the heat on this mesh of 250 wavevectors, each with its number of equivalent wavevectors, its frequency, speed and lifetime, and their joint share: branch 5 at q = (0, 0, 1/5), ×2, 55 cm⁻¹, 5.8 km/s, 23 ps, 17.2%; branch 5 at q = (0, 1/5, 1/5), ×4, 67 cm⁻¹, 5.7 km/s, 6.4 ps, 7.1%; branch 2 at q = (0, 0, 1/5), ×2, 32 cm⁻¹, 3.5 km/s, 14 ps, 3.7%; branch 2 at q = (1/5, 0, 0), ×2, 30 cm⁻¹, 3.2 km/s, 12 ps, 2.8%; branch 2 at q = (0, 1/5, 0), ×2, 23 cm⁻¹, 3.6 km/s, 13 ps, 2.2%; branch 3 at q = (0, 2/5, 0), ×2, 45 cm⁻¹, 3.3 km/s, 12 ps, 1.5%; branch 2 at q = (1/5, 1/5, 0), ×4, 37 cm⁻¹, 3.1 km/s, 4.2 ps, 1.4%; branch 1 at q = (1/5, 0, 0), ×2, 30 cm⁻¹, 3.2 km/s, 5.7 ps, 1.3%. The modes nearest Γ also stand for the longer waves that the mesh misses, so their shares, and those of the lowest frequencies, depend on the mesh. The four-phonon rates are sampled at random, so the lifetime and share of a mode that is scattered mostly that way can be far off.", "It would be 65% higher without four-phonon scattering, the same with one isotope of each element, and the same by relaxation times. The rise without four-phonon scattering is more than those collisions' share suggests, partly since it rests on modes with little other scattering, which are sampled coarsely. Tunnelling between modes gives 34% of it, or 0.54 W/(m K), which is left out of the shares of the heat above. Our own correction for the longest sound waves, which phono3py's mesh samples poorly, gives 11% of the conductivity. In grains of 100 nm, whose walls scatter every phonon, it is 1.40 W/(m K), or 87% as much. That includes 0.54 W/(m K) of tunnelling, which was calculated again with the walls' scattering added to the modes' widths. Of the heat in those grains, tunnelling aside, half is carried below 137 cm⁻¹ and nine tenths below 492, and the lowest three branches carry 20%. With tunnelling, the conductivity within such a grain is 1.16 W/(m K) along a, 1.16 along b and 1.88 along c. Tunnelling isn't calculated again for the mean values without four-phonon scattering and with one isotope of each element, but is held at 0.54 W/(m K).", "By the fitted force constants, the lowest optical mode at Γ is 31 cm⁻¹, moving the atoms mostly along a, with 95% of its kinetic energy on Tb (87% on Tb1); and the lowest mode of the waves that double the cell, at the zone-boundary point q = (1, 0, 0) ≡ (0, 1, 0), is 25 cm⁻¹, moving the atoms mostly along a, with 94% of its kinetic energy on Tb (90% on Tb1). Under 40 cm⁻¹ the fit can be off by tens of cm⁻¹, and can hide a weak instability. A mode can be low because its atoms are heavy, so these shares needn't show which atom is held most loosely.", "At 300 K its phonons are strongly damped. Heat then also shifts their frequencies, which is left out, and can change the value by a third or more. The 4f levels of Tb, which scatter phonons and hold heat in a real crystal, are left out.", "A separate calculation of its harmonic spectrum, by frozen waves, found no imaginary mode at its own wavevectors.", "The remaining notes are on the crystal's structure and ground state.", "Learned potentials relaxed some other structures of this formula and put them higher, and DFT didn't calculate them, so one may still be lower."]}, "run_times": {"this_property": ["Drawing of randomly displaced supercells: 2 s on 4 vCPUs (AMD EPYC).", "Our DFT code, r²SCAN single point, 58 runs: from 10 s (110 atoms, 4 k-points) to 35 s (110 atoms, 2×2×2 k-mesh) on 16 vCPUs (AMD EPYC), summing to 16 min.", "Our DFT code, r²SCAN single point, 10 runs (66 atoms, 4 k-points): 19 to 26 s each on 4 vCPUs (AMD EPYC), summing to 4.0 min.", "Our DFT code, r²SCAN DFPT permittivity and Born charges with their ground state (22 atoms, 36 k-points, 144-point k-mesh for the field's response in a reduced basis): 2.8 min on 16 vCPUs (AMD EPYC).", "phono3py and FourPhonon, phonon Boltzmann transport with three-phonon scattering and randomly sampled four-phonon processes, after a fit of force constants to given forces (22 atoms, 250 three-phonon q-points): 5.0 min on 16 vCPUs (Intel Xeon).", "Together these used 6.7 vCPU-hours."]}}